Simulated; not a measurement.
{"material": "amorphous Al₀.₅Zr₀.₅O₁.₅N₀.₁₇ on GaN", "family": "amorphous insulators on GaN and silicon carbide", "design": {"channel": "GaN", "host": "Zr", "guest": "Al", "share": 0.5, "nitrogen": 0.1}, "what": "one cell of amorphous Al₀.₅Zr₀.₅O₁.₅N₀.₁₇", "formula": "Al21Zr21N7O63", "method": "Quenched from the melt with the learned potential PET-MAD, which also gave the vibrations, and relaxed with its cell in r²SCAN (our DFT code). The gap with vibrations is from one snapshot, so its difference from the gap at rest is noisy. A gap is at Γ. It passes over one filled level for every 20 anions, and up to as many empty ones that are spread over fewer than ten atoms. The optical permittivity is from r²SCAN in VASP.", "check_against_measurements": {"summary": "Barriers for holes were compared with 18 photoemission values from three groups, mostly of simple oxides on GaN. A change of insulator within one group's values was 0.63 eV off, against 1.03 eV for predicting no change, but among the metal oxides alone it was hardly better than predicting no change. Barriers for electrons failed the same check (1.6 eV off, no better than no change), and oxynitrides, the interface's own dipole and the other properties are unchecked.", "properties": {"barrier for holes": {"bar": "missed, with an error in a change of 0.63 eV, where 0.5 was allowed and predicting no change gives 1.03", "least_change_taken_as_resolved": "0.65 eV"}}, "failed": {"barrier for electrons": "an error in a change of 1.63 eV, against a bar of 0.50 and 1.60 for predicting no change"}}, "known_limit": "Against 12 measured cases on GaN and SiC, ten of this method's conduction edges were within about 0.8 eV, as often high as low. MgO's was about 3 eV too low, and that of an oxide of Al and Ti 1.5 eV too high. So a change in the barrier for electrons between insulators was no better than predicting none.", "caveats": ["By our own rule, a cell is partly crystallised if its cations' strongest Bragg peak is over half a perfect crystal's. Glassy ones have 0.15 to 0.4 of it, and some lie between.", "The hybrid's gaps of these glasses can miss those of real films by about 2 eV either way. Silica's is 9.9 eV against a measured 8.9 (Afanas'ev and Stesmans, 2000), and MgO's barriers on GaN are 2.3 eV for holes and 0.1 for electrons, against a measured 1.2 and 2.8 (Supardan and colleagues, 2019)."], "quench_ps": 13.8, "partly_crystallised": false, "density_g_cm3": 4.216, "optical_permittivity_zz": 3.877, "gap_ev": {"r2scan": 4.017, "hse06": 4.995, "dielectric_dependent_pbe0": 5.83, "dielectric_dependent_pbe0_with_vibrations": 5.542}, "cations": {"Al": {"anions_around": 4.286, "median_bond_angstrom": 1.8}, "Zr": {"anions_around": 6.238, "median_bond_angstrom": 2.144}}, "largest_force_left_ev_angstrom": 0.03, "structure_from_learned_potential": {"lattice_angstrom": [[11.225, 0.0, 0.0], [0.0, 11.225, 0.0], [0.0, 0.0, 11.225]], "sites_fractional": [["O", 0.5509, 0.0296, 0.8473], ["O", 0.1166, 0.9317, 0.5671], ["O", 0.6119, 0.2837, 0.3146], ["Al", 0.3427, 0.51, 0.0699], ["O", 0.8661, 0.2597, 0.4624], ["Zr", 0.4657, 0.5734, 0.8078], ["Zr", 0.2598, 0.3324, 0.8818], ["O", 0.3752, 0.9364, 0.9366], ["Zr", 0.0982, 0.5537, 0.9952], ["O", 0.985, 0.4881, 0.1249], ["O", 0.8154, 0.6205, 0.3838], ["O", 0.6312, 0.5969, 0.8723], ["N", 0.0681, 0.6961, 0.2862], ["O", 0.8291, 0.7337, 0.8515], ["O", 0.2127, 0.3085, 0.5604], ["Zr", 0.7861, 0.8004, 0.6834], ["Al", 0.5949, 0.9658, 0.1594], ["Zr", 0.8047, 0.1318, 0.0101], ["O", 0.4789, 0.0708, 0.1138], ["Zr", 0.6353, 0.4677, 0.2144], ["O", 0.7345, 0.2596, 0.6704], ["Al", 0.3932, 0.0598, 0.5329], ["Al", 0.9351, 0.367, 0.1999], ["Al", 0.603, 0.3679, 0.6443], ["O", 0.3588, 0.8612, 0.2042], ["O", 0.3251, 0.4302, 0.7379], ["O", 0.1496, 0.9242, 0.828], ["O", 0.0174, 0.4541, 0.4093], ["Al", 0.5361, 0.3272, 0.9476], ["O", 0.1579, 0.9639, 0.2699], ["N", 0.2533, 0.6473, 0.0508], ["O", 0.8759, 0.2017, 0.8624], ["Al", 0.1721, 0.974, 0.4303], ["O", 0.6615, 0.2103, 0.9419], ["N", 0.5469, 0.9423, 0.3142], ["O", 0.4141, 0.1529, 0.402], ["Zr", 0.4323, 0.8017, 0.3778], ["O", 0.764, 0.0123, 0.6699], ["Al", 0.6136, 0.9952, 0.712], ["N", 0.2193, 0.3972, 0.0523], ["O", 0.5484, 0.6006, 0.344], ["Al", 0.0281, 0.8118, 0.5995], ["O", 0.5947, 0.3703, 0.8048], ["O", 0.7676, 0.6312, 0.6137], ["O", 0.6171, 0.3882, 0.0673], ["Zr", 0.8471, 0.47, 0.489], ["Al", 0.8109, 0.7807, 0.4049], ["Al", 0.4985, 0.2814, 0.4245], ["Al", 0.8656, 0.9579, 0.183], ["N", 0.3293, 0.9429, 0.4343], ["O", 0.6752, 0.4319, 0.5112], ["O", 0.2366, 0.453, 0.2967], ["Zr", 0.1405, 0.0551, 0.713], ["O", 0.1304, 0.8472, 0.0363], ["Al", 0.3886, 0.5269, 0.3237], ["Zr", 0.6046, 0.6227, 0.5182], ["O", 0.5223, 0.5182, 0.6436], ["O", 0.8983, 0.8265, 0.5214], ["O", 0.741, 0.0823, 0.4473], ["O", 0.423, 0.4565, 0.9433], ["O", 0.4198, 0.4148, 0.4275], ["O", 0.9401, 0.0759, 0.2531], ["O", 0.5389, 0.0146, 0.5747], ["O", 0.1172, 0.1227, 0.4221], ["Zr", 0.2712, 0.79, 0.9086], ["Al", 0.0921, 0.1171, 0.2629], ["O", 0.7296, 0.0561, 0.1746], ["O", 0.1378, 0.2086, 0.8251], ["O", 0.4833, 0.2839, 0.5854], ["O", 0.8511, 0.2548, 0.127], ["O", 0.9576, 0.859, 0.7325], ["Zr", 0.0603, 0.2824, 0.4895], ["O", 0.2393, 0.1749, 0.2059], ["Al", 0.7383, 0.2956, 0.8268], ["O", 0.986, 0.1675, 0.6385], ["Zr", 0.1985, 0.7793, 0.1871], ["O", 0.3071, 0.6706, 0.7619], ["O", 0.452, 0.7309, 0.9053], ["Zr", 0.1458, 0.5817, 0.4047], ["O", 0.4666, 0.7279, 0.5345], ["O", 0.9489, 0.6821, 0.0287], ["O", 0.4456, 0.4896, 0.1833], ["Zr", 0.9028, 0.659, 0.2083], ["Zr", 0.9887, 0.3216, 0.7766], ["O", 0.0828, 0.6685, 0.5761], ["N", 0.1074, 0.4493, 0.8386], ["Al", 0.4467, 0.0745, 0.9565], ["O", 0.4097, 0.2253, 0.9313], ["Zr", 0.1761, 0.57, 0.7047], ["O", 0.8376, 0.424, 0.8569], ["O", 0.6786, 0.818, 0.4853], ["O", 0.2601, 0.5334, 0.5462], ["O", 0.0559, 0.2825, 0.2576], ["O", 0.102, 0.6877, 0.8534], ["Al", 0.5401, 0.8626, 0.903], ["Al", 0.6318, 0.9686, 0.4501], ["Zr", 0.9885, 0.8294, 0.913], ["Al", 0.8185, 0.1456, 0.5876], ["O", 0.8967, 0.967, 0.0226], ["Al", 0.3466, 0.3972, 0.5758], ["O", 0.3082, 0.6665, 0.3311], ["Zr", 0.3626, 0.0382, 0.2576], ["O", 0.6218, 0.841, 0.7565], ["O", 0.9687, 0.4098, 0.6225], ["O", 0.6212, 0.8833, 0.033], ["Zr", 0.7749, 0.2017, 0.3091], ["Al", 0.2011, 0.332, 0.2009], ["O", 0.8106, 0.3993, 0.294], ["N", 0.835, 0.8208, 0.2515], ["Zr", 0.7822, 0.5829, 0.9406], ["O", 0.2989, 0.0799, 0.6549], ["O", 0.7449, 0.5813, 0.1238]]}, "structure_after_r2scan": {"lattice_angstrom": [[11.74, 0.291, 0.118], [0.291, 10.796, -0.165], [0.118, -0.165, 11.162]], "sites_fractional": [["O", 0.5411, 0.9914, 0.85], ["O", 0.134, 0.945, 0.5792], ["O", 0.6198, 0.2998, 0.3112], ["Al", 0.3415, 0.5162, 0.0728], ["O", 0.8654, 0.2316, 0.4804], ["Zr", 0.467, 0.5893, 0.8159], ["Zr", 0.2686, 0.3341, 0.8828], ["O", 0.3071, 0.9931, 0.9055], ["Zr", 0.0997, 0.5566, 0.003], ["O", 0.9729, 0.4693, 0.0972], ["O", 0.8449, 0.6176, 0.3888], ["O", 0.6229, 0.6434, 0.8926], ["N", 0.0703, 0.6552, 0.2603], ["O", 0.8327, 0.7378, 0.8442], ["O", 0.2289, 0.2998, 0.5606], ["Zr", 0.8002, 0.804, 0.6761], ["Al", 0.6038, 0.9517, 0.1489], ["Zr", 0.7847, 0.1252, 0.9991], ["O", 0.4816, 0.0462, 0.0954], ["Zr", 0.6217, 0.4715, 0.216], ["O", 0.7217, 0.2722, 0.6685], ["Al", 0.3967, 0.0599, 0.5255], ["Al", 0.9284, 0.3489, 0.1768], ["Al", 0.602, 0.3901, 0.6438], ["O", 0.3425, 0.8604, 0.1968], ["O", 0.3329, 0.4369, 0.7354], ["O", 0.1375, 0.8953, 0.8123], ["O", 0.0233, 0.4407, 0.4386], ["Al", 0.5341, 0.3304, 0.9394], ["O", 0.1252, 0.9424, 0.2879], ["N", 0.2512, 0.6545, 0.0477], ["O", 0.869, 0.2053, 0.8638], ["Al", 0.1761, 0.9799, 0.4352], ["O", 0.6551, 0.2103, 0.9169], ["N", 0.5457, 0.9208, 0.2992], ["O", 0.434, 0.1552, 0.3979], ["Zr", 0.4295, 0.785, 0.3563], ["O", 0.7429, 0.0145, 0.6684], ["Al", 0.599, 0.9779, 0.7054], ["N", 0.2288, 0.4, 0.0562], ["O", 0.5696, 0.6224, 0.3403], ["Al", 0.0368, 0.8375, 0.6131], ["O", 0.5955, 0.4011, 0.8084], ["O", 0.7834, 0.6255, 0.6085], ["O", 0.6001, 0.3877, 0.0676], ["Zr", 0.8497, 0.4649, 0.5034], ["Al", 0.8336, 0.7841, 0.4079], ["Al", 0.5122, 0.2863, 0.4236], ["Al", 0.863, 0.9569, 0.179], ["N", 0.329, 0.9524, 0.4204], ["O", 0.6772, 0.4439, 0.5084], ["O", 0.223, 0.428, 0.3061], ["Zr", 0.1858, 0.055, 0.7489], ["O", 0.1175, 0.8558, 0.0422], ["Al", 0.3498, 0.506, 0.3246], ["Zr", 0.6148, 0.6432, 0.5159], ["O", 0.5317, 0.5501, 0.6492], ["O", 0.9157, 0.838, 0.5222], ["O", 0.7063, 0.0896, 0.4395], ["O", 0.4225, 0.4668, 0.944], ["O", 0.4235, 0.4219, 0.4275], ["O", 0.9278, 0.0776, 0.2588], ["O", 0.5343, 0.0044, 0.5678], ["O", 0.1099, 0.1307, 0.4157], ["Zr", 0.2626, 0.807, 0.9156], ["Al", 0.0798, 0.1056, 0.2615], ["O", 0.725, 0.0504, 0.1726], ["O", 0.1518, 0.205, 0.8683], ["O", 0.494, 0.2982, 0.5853], ["O", 0.8289, 0.2497, 0.1178], ["O", 0.9467, 0.8807, 0.7375], ["Zr", 0.0725, 0.2753, 0.5263], ["O", 0.2398, 0.1547, 0.2087], ["Al", 0.7382, 0.3098, 0.8234], ["O", 0.0493, 0.1751, 0.6773], ["Zr", 0.1848, 0.779, 0.1916], ["O", 0.3083, 0.6788, 0.7707], ["O", 0.4417, 0.7665, 0.9069], ["Zr", 0.1281, 0.579, 0.4156], ["O", 0.4785, 0.7578, 0.5201], ["O", 0.9376, 0.6823, 0.0259], ["O", 0.4341, 0.5029, 0.1937], ["Zr", 0.9004, 0.6409, 0.2075], ["Zr", 0.9977, 0.3152, 0.8005], ["O", 0.0852, 0.68, 0.5883], ["N", 0.1176, 0.4483, 0.84], ["Al", 0.4339, 0.0632, 0.9432], ["O", 0.4204, 0.2255, 0.9221], ["Zr", 0.1847, 0.5767, 0.7126], ["O", 0.8263, 0.4369, 0.8634], ["O", 0.7007, 0.8207, 0.4846], ["O", 0.2544, 0.5324, 0.5429], ["O", 0.0528, 0.2635, 0.2104], ["O", 0.1008, 0.6824, 0.8618], ["Al", 0.5826, 0.819, 0.895], ["Al", 0.6206, 0.957, 0.4372], ["Zr", 0.9857, 0.8291, 0.9103], ["Al", 0.7726, 0.1439, 0.5766], ["O", 0.8935, 0.9684, 0.02], ["Al", 0.3478, 0.3954, 0.5745], ["O", 0.2912, 0.662, 0.3388], ["Zr", 0.376, 0.0387, 0.2524], ["O", 0.6321, 0.8178, 0.7333], ["O", 0.9543, 0.3956, 0.6459], ["O", 0.6522, 0.8623, 0.0255], ["Zr", 0.783, 0.2005, 0.3128], ["Al", 0.1937, 0.3162, 0.192], ["O", 0.8351, 0.3848, 0.3039], ["N", 0.8468, 0.8172, 0.2521], ["Zr", 0.7788, 0.5988, 0.9471], ["O", 0.3235, 0.0869, 0.6609], ["O", 0.7454, 0.5709, 0.1304]]}, "run_times": ["r²SCAN and HSE06 on the channel's crystal in our DFT code (4 atoms): 11 s on 16 vCPUs (Intel Xeon).", "melt, quench and vibrations of the glass with PET-MAD, 6 runs (112 atoms): 887 to 1,583 s each on 4 vCPUs (AMD EPYC, Intel Xeon).", "r²SCAN relaxation of the glass in our DFT code, 6 runs (112 atoms): 114 to 957 s each on 16 vCPUs (AMD EPYC).", "levels of the glass in our DFT code, once with HSE06 and twice with dielectric-dependent PBE0, 6 runs (112 atoms): 192 to 459 s each on 16 vCPUs (AMD EPYC, Intel Xeon).", "melt and quench of the insulator on the channel with PET-MAD, 10 runs (294 atoms): 659 to 1,315 s each on 16 vCPUs (AMD EPYC, Intel Xeon).", "r²SCAN relaxation of the stack in our DFT code, 10 runs (384 atoms): 292 to 704 s each on 16 vCPUs (AMD EPYC)."]}